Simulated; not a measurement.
{"material": "amorphous SiO₂/largely crystalline HfO₂ with an oxide layer of 50% Dy and 50% Ra", "family": "dipole layers between amorphous silica and largely crystalline hafnia", "design": {"dopant": "Dy", "codopant": "Ra", "share": 50}, "added_cations_1e14_per_cm2": {"Dy": 3.63, "Ra": 3.63}, "method": "Learned potentials made this structure. NEP89 quenched the two films, and PET-MAD relaxed them, and then, with every mass set to 25 u, melted the middle of the stack at 5000 K, held it at 3200 K for 4.5 ps, cooled it to 1400 K in 9 ps and then to 100 K, and relaxed it. r²SCAN in our DFT code at 500 eV (PAW, Γ point, dipole correction) then relaxed it for up to 12 steps, towards 0.12 eV/Å. Atoms tagged 0 stayed where the potentials put them, and those tagged 2 moved as one body. The undoped stacks' and crystalline oxides' values were calculated beforehand in our DFT code, with the same PAW files. A threshold shift is the vacuum step of a blank, which is the same stack with a layer of HfO₂, less this stack's. The learned potential is poor for open 4f shells, so it melted Y in place of Dy, and only the DFT relaxation tells the two apart. There Dy is trivalent, with its 4f electrons held in the core, so their levels are left out of the gap.", "check_against_measurements": "This method missed its check: for six elements, differences between mean shifts were 0.32 V off, where 0.25 was allowed and predicting no change gives 0.44. That supports a large change's direction, and not its size. The other quantities are unchecked. Measured with Dy alone, in other stacks: about −0.25 V from a 1 nm cap, of which an unknown share reached the interface (Van Elshocht et al., Journal of Vacuum Science and Technology B 27, 209, 2009). No measured shift was compared for Ra.", "limits": "There is no silicon channel, gate metal or fixed charge, and the layer was put at the interface by hand. The potentials have no explicit long-range electrostatics. PET-MAD's energies favour large dipoles more than r²SCAN's do, so it probably exaggerates differences between layers. The slab's free faces can set its gap. The melt's height is fixed by an assumed volume for each oxide, which the added thickness mostly repeats.", "note": "This is one small glass. Its step scatters from glass to glass by 0.6 to 1.2 V, depending on the layer, so only the mean of many is a prediction. A state's shares are as our DFT code divides it among the atoms, and another division would give other shares.", "caution": "Some of these results are doubtful; see the notes after them.", "zero_of_the_shifts": "The blank only adds HfO₂ to HfO₂, which should shift nothing, yet its vacuum step lies 0.26 ± 0.05 V from that of the stack with no layer, for an unknown cause. So the zero of these shifts is unsure by about that much, and those from the blank were mostly more negative than the measured ones.", "threshold_shift_of_all_cells_V": {"mean": -0.805, "standard_error": 0.084, "cells": 126, "mean_from_the_stack_with_no_layer": -0.534}, "r2SCAN": {"vacuum_step_hafnia_less_silica_eV": -0.265, "slab_gap_eV": 3.594, "highest_filled_state_shares": {"O": 0.94, "Si": 0.0, "Hf": 0.04, "Dy": 0.0, "Ra": 0.02}, "lowest_empty_state_shares": {"O": 0.62, "Si": 0.18, "Hf": 0.01, "Dy": 0.12, "Ra": 0.07}, "threshold_shift_V": -0.965, "largest_force_left_eV_per_angstrom": 0.082, "dopants": {"Dy": {"effective_coordination_number": 4.71, "oxygen_bond_angstrom": 2.22, "share_of_its_oxygens_on_Si": 0.56, "share_of_its_oxygens_on_Hf": 0.38}, "Ra": {"effective_coordination_number": 5.06, "oxygen_bond_angstrom": 2.734, "share_of_its_oxygens_on_Si": 0.33, "share_of_its_oxygens_on_Hf": 0.67}}, "Si_O_Si_bridges": 42, "oxygens_on_one_Si": 11, "O_O_bonds": 0}, "structure_from_the_learned_potentials": {"cell_angstrom": [10.5, 10.5, 30.0], "elements": "O Si O O Si Si O O O O O Si O Si O Si O O Si O O O O Si Si O Si O Si O Si O O O Si Si O O Si O O O Si O Si O Si Si Si O O O Si Si O O O Si O O O O O O O Si O O O O O O O O O Hf Hf O O O O O O O O Hf O O O O O O O Hf O O O O O O Hf Hf O O O O Hf O Hf Hf O O O Hf Hf O O O O Hf O O O Hf O Hf O O O Hf Hf Hf O Hf O Hf O Hf Hf Hf Hf O O Hf O O Dy Dy Ra O O Ra O O Ra O O Dy O Ra O Dy", "tags": "100000110010011000101101101111001010101110010001001100001110001000001010212211122222122112221212211112211111122111121221112122222222221111221111111111111111111111", "positions_angstrom": [[8.477, 9.373, 9.815], [5.124, 1.172, 6.407], [5.323, 3.706, 8.745], [8.865, 1.651, 6.11], [7.66, 2.62, 6.628], [10.136, 1.412, 7.08], [1.545, 7.064, 11.999], [2.182, 9.478, 10.865], [8.237, 4.099, 6.376], [4.528, 6.225, 8.751], [9.84, 8.034, 12.76], [8.641, 9.618, 8.236], [7.549, 8.554, 5.385], [2.301, 8.497, 12.157], [9.575, 3.437, 10.662], [0.167, 6.698, 8.771], [8.772, 8.165, 7.534], [3.753, 8.69, 9.212], [3.057, 10.142, 9.639], [9.89, 0.076, 7.958], [1.357, 2.163, 10.139], [4.714, 7.547, 15.12], [0.75, 8.021, 7.974], [10.43, 6.792, 11.871], [0.033, 9.101, 13.778], [2.434, 0.303, 8.27], [7.455, 8.501, 10.749], [7.876, 7.064, 11.25], [2.867, 2.503, 10.751], [3.253, 3.928, 9.987], [5.025, 7.752, 8.795], [9.002, 6.321, 5.566], [6.219, 2.019, 10.534], [10.246, 2.674, 8.108], [7.954, 10.473, 13.138], [6.013, 2.256, 8.941], [0.052, 8.595, 15.286], [3.163, 4.462, 7.347], [0.039, 2.838, 9.647], [2.756, 2.82, 12.308], [7.272, 9.467, 12.064], [3.552, 1.296, 6.026], [1.809, 5.321, 7.045], [1.572, 9.386, 13.327], [9.44, 5.14, 6.594], [1.423, 5.681, 8.598], [2.34, 0.419, 6.66], [6.602, 2.428, 12.072], [8.935, 7.883, 5.926], [7.305, 10.165, 7.512], [9.578, 10.42, 13.507], [7.356, 3.861, 12.272], [4.047, 4.688, 8.739], [1.264, 8.144, 6.425], [5.156, 1.198, 8.044], [0.493, 4.634, 6.325], [6.107, 8.214, 9.894], [4.051, 6.794, 13.834], [7.929, 1.48, 12.461], [9.471, 5.82, 8.072], [0.996, 1.225, 6.255], [10.416, 8.448, 5.522], [9.881, 5.461, 12.625], [2.024, 6.709, 6.179], [6.22, 2.295, 5.916], [6.49, 9.203, 6.464], [7.465, 2.416, 8.232], [5.609, 8.139, 7.319], [10.256, 6.959, 10.272], [2.268, 9.375, 6.138], [3.608, 1.059, 10.362], [5.518, 10.246, 5.729], [4.396, 5.065, 24.565], [6.845, 1.471, 17.145], [6.881, 10.314, 22.798], [8.356, 3.314, 24.184], [9.629, 6.744, 20.415], [5.271, 6.717, 18.899], [6.502, 8.492, 17.081], [1.631, 3.311, 22.799], [4.398, 8.563, 24.562], [6.878, 3.315, 22.802], [9.603, 3.322, 22.597], [4.399, 1.564, 24.562], [2.858, 3.351, 18.771], [5.766, 5.065, 23.092], [4.356, 10.316, 22.605], [5.525, 1.717, 20.861], [3.037, 8.558, 20.207], [1.631, 6.811, 22.801], [1.956, 1.559, 24.612], [9.651, 1.566, 24.551], [8.369, 5.023, 20.675], [0.517, 5.061, 23.084], [5.159, 10.363, 18.908], [7.21, 8.565, 24.613], [1.956, 5.058, 24.614], [0.238, 1.567, 20.94], [5.477, 4.699, 15.944], [2.979, 5.211, 20.432], [6.293, 6.685, 16.18], [0.52, 8.56, 23.082], [4.352, 6.816, 22.606], [10.252, 10.44, 18.636], [7.447, 5.551, 17.455], [5.338, 3.616, 18.736], [6.766, 1.474, 19.203], [0.141, 6.439, 18.7], [6.398, 8.569, 19.089], [0.521, 1.56, 23.081], [7.211, 1.563, 24.612], [8.246, 1.592, 20.614], [7.723, 10.072, 19.336], [9.544, 10.455, 20.45], [4.109, 3.284, 20.439], [1.956, 8.562, 24.612], [7.847, 3.309, 18.869], [6.88, 6.814, 22.802], [1.633, 10.311, 22.796], [1.414, 4.925, 19.101], [5.5, 5.036, 20.969], [5.518, 8.552, 20.968], [9.649, 5.066, 24.558], [9.432, 3.248, 20.409], [9.651, 8.562, 24.553], [8.357, 6.812, 24.186], [4.351, 3.319, 22.607], [9.604, 6.815, 22.597], [7.209, 5.064, 24.615], [3.102, 3.31, 24.191], [8.357, 10.312, 24.182], [5.768, 1.563, 23.09], [9.607, 10.314, 22.597], [3.103, 10.31, 24.188], [10.359, 8.58, 20.916], [6.866, 5.186, 19.386], [3.035, 1.432, 20.406], [4.077, 6.875, 20.549], [3.103, 6.81, 24.191], [5.769, 8.564, 23.09], [4.035, 10.256, 20.574], [7.835, 7.245, 19.601], [0.352, 5.029, 20.937], [3.928, 4.12, 17.179], [2.461, 5.439, 17.346], [8.992, 3.584, 14.992], [9.411, 3.29, 12.924], [3.958, 3.802, 13.825], [8.748, 9.855, 16.66], [3.437, 2.798, 15.821], [7.175, 10.409, 14.512], [4.909, 0.034, 15.378], [7.665, 6.746, 14.865], [3.745, 8.045, 12.756], [0.374, 5.986, 15.716], [5.136, 5.758, 13.15], [2.853, 5.782, 14.264], [7.495, 3.501, 16.569], [5.453, 2.275, 13.169], [1.716, 1.208, 18.138], [0.148, 3.41, 18.766], [7.333, 5.956, 12.9]]}, "structure_after_r2SCAN": {"cell_angstrom": [10.5, 10.5, 30.0], "elements": "O Si O O Si Si O O O O O Si O Si O Si O O Si O O O O Si Si O Si O Si O Si O O O Si Si O O Si O O O Si O Si O Si Si Si O O O Si Si O O O Si O O O O O O O Si O O O O O O O O O Hf Hf O O O O O O O O Hf O O O O O O O Hf O O O O O O Hf Hf O O O O Hf O Hf Hf O O O Hf Hf O O O O Hf O O O Hf O Hf O O O Hf Hf Hf O Hf O Hf O Hf Hf Hf Hf O O Hf O O Dy Dy Ra O O Ra O O Ra O O Dy O Ra O Dy", "tags": "100000110010011000101101101111001010101110010001001100001110001000001010212211122222122112221212211112211111122111121221112122222222221111221111111111111111111111", "positions_angstrom": [[8.487, 9.388, 9.809], [5.124, 1.172, 6.407], [5.323, 3.706, 8.745], [8.865, 1.651, 6.11], [7.66, 2.62, 6.628], [10.136, 1.412, 7.08], [1.44, 7.116, 11.983], [2.085, 9.489, 10.786], [8.237, 4.099, 6.376], [4.528, 6.225, 8.751], [9.726, 8.052, 12.737], [8.641, 9.618, 8.236], [7.549, 8.554, 5.385], [2.174, 8.559, 12.121], [9.527, 3.331, 10.674], [0.167, 6.698, 8.771], [8.772, 8.165, 7.534], [3.753, 8.69, 9.212], [3.04, 10.141, 9.641], [9.89, 0.076, 7.958], [1.374, 2.159, 10.06], [4.604, 7.624, 15.047], [0.75, 8.021, 7.974], [10.335, 6.814, 11.866], [-0.105, 9.156, 13.733], [2.434, 0.303, 8.27], [7.445, 8.521, 10.731], [7.873, 7.076, 11.196], [2.84, 2.504, 10.751], [3.258, 3.929, 9.986], [5.025, 7.752, 8.795], [9.002, 6.321, 5.566], [6.193, 2.019, 10.52], [10.246, 2.674, 8.108], [7.786, 10.517, 13.118], [6.013, 2.256, 8.941], [-0.048, 8.703, 15.244], [3.163, 4.462, 7.347], [0.017, 2.793, 9.657], [2.622, 2.853, 12.283], [7.203, 9.502, 11.999], [3.552, 1.296, 6.026], [1.809, 5.321, 7.045], [1.398, 9.496, 13.212], [9.44, 5.14, 6.594], [1.423, 5.681, 8.598], [2.34, 0.419, 6.66], [6.527, 2.508, 12.05], [8.935, 7.883, 5.926], [7.305, 10.165, 7.512], [9.402, 10.447, 13.494], [7.319, 3.925, 12.186], [4.047, 4.688, 8.739], [1.264, 8.144, 6.425], [5.156, 1.198, 8.044], [0.493, 4.634, 6.325], [6.112, 8.233, 9.862], [3.943, 6.877, 13.758], [7.807, 1.54, 12.484], [9.471, 5.82, 8.072], [0.996, 1.225, 6.255], [10.416, 8.448, 5.522], [9.809, 5.472, 12.603], [2.024, 6.709, 6.179], [6.22, 2.295, 5.916], [6.49, 9.203, 6.464], [7.465, 2.416, 8.232], [5.609, 8.139, 7.319], [10.214, 6.958, 10.251], [2.268, 9.375, 6.138], [3.592, 1.052, 10.377], [5.518, 10.246, 5.729], [4.165, 5.195, 24.432], [6.641, 1.588, 17.061], [6.649, 10.444, 22.665], [8.124, 3.445, 24.051], [9.419, 6.867, 20.295], [5.071, 6.85, 18.747], [6.393, 8.593, 16.975], [1.4, 3.441, 22.666], [4.167, 8.693, 24.429], [6.646, 3.446, 22.669], [9.372, 3.453, 22.464], [4.168, 1.694, 24.429], [2.65, 3.511, 18.631], [5.534, 5.195, 22.959], [4.125, 10.446, 22.472], [5.319, 1.83, 20.73], [2.831, 8.671, 20.075], [1.4, 6.941, 22.668], [1.725, 1.689, 24.479], [9.419, 1.696, 24.418], [8.176, 5.13, 20.563], [0.286, 5.192, 22.951], [4.958, 10.451, 18.754], [6.979, 8.696, 24.48], [1.724, 5.189, 24.481], [0.04, 1.716, 20.824], [5.323, 4.809, 15.831], [2.776, 5.342, 20.314], [6.182, 6.791, 16.092], [0.289, 8.69, 22.948], [4.121, 6.947, 22.473], [10.136, 10.565, 18.525], [7.292, 5.65, 17.37], [5.124, 3.777, 18.62], [6.585, 1.566, 19.114], [-0.098, 6.556, 18.58], [6.226, 8.685, 18.978], [0.29, 1.691, 22.948], [6.98, 1.694, 24.479], [8.063, 1.7, 20.494], [7.562, 10.174, 19.222], [9.398, 10.576, 20.295], [3.879, 3.398, 20.293], [1.725, 8.692, 24.479], [7.629, 3.413, 18.773], [6.648, 6.944, 22.669], [1.402, 10.442, 22.663], [1.201, 5.058, 18.985], [5.294, 5.187, 20.848], [5.307, 8.682, 20.837], [9.418, 5.197, 24.425], [9.241, 3.36, 20.277], [9.42, 8.693, 24.42], [8.125, 6.943, 24.052], [4.12, 3.45, 22.474], [9.372, 6.945, 22.464], [6.978, 5.194, 24.482], [2.87, 3.44, 24.058], [8.126, 10.443, 24.049], [5.537, 1.694, 22.958], [9.375, 10.445, 22.464], [2.872, 10.44, 24.055], [10.167, 8.692, 20.801], [6.669, 5.299, 19.292], [2.85, 1.556, 20.219], [3.88, 6.996, 20.409], [2.872, 6.94, 24.058], [5.538, 8.695, 22.957], [3.814, 10.372, 20.427], [7.613, 7.344, 19.526], [0.152, 5.158, 20.813], [3.714, 4.328, 17.08], [2.232, 5.614, 17.246], [8.813, 3.658, 14.962], [9.32, 3.332, 12.932], [3.815, 3.895, 13.803], [8.597, 10.052, 16.544], [3.21, 2.976, 15.76], [6.939, 10.416, 14.432], [4.775, 0.014, 15.618], [7.581, 6.79, 14.797], [3.621, 8.144, 12.711], [0.015, 6.114, 15.709], [5.042, 5.868, 13.049], [2.757, 5.86, 14.177], [7.255, 3.609, 16.49], [5.337, 2.46, 13.09], [1.518, 1.417, 17.843], [-0.069, 3.559, 18.621], [7.219, 5.997, 12.849]]}, "notes_on_the_results": {"known_limit": "Where our DFT code holds a lanthanide's 4f shell in the core, it uses pslibrary's PAW files with an added f projector. That projector was set by agreement with VASP, so a repeat in VASP isn't wholly independent. "}, "run_times": ["melt and quench of 2 cells with the learned potential PET-MAD, 64 runs (162 atoms): 3,016 to 5,166 s each on 4 vCPUs (AMD EPYC, Intel Xeon).", "r²SCAN relaxation in our DFT code, 126 runs (162 atoms): 286 to 3,027 s each on 16 vCPUs (AMD EPYC, Intel Xeon).", "HSE06 single point in our DFT code, 4 runs (162 atoms): 567 to 840 s each on 16 vCPUs (AMD EPYC)."]}